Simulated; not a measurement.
{"formula": "CuAuSeS3", "space_group": "P2_1/m", "property": "elastic stiffness", "method": {"name": "r²SCAN, from the stresses under strains of about 1% with the atoms relaxed, at 0 K", "program": "dft", "known_error": "In our tests of r²SCAN on semiconductors and insulators without moments, the bulk modulus was typically 6% from the measured one (167 crystals), and the shear modulus 4%, mostly too high (57)."}, "notes": ["The constants are the independent ones, in Voigt's notation, with x along a and y in the plane of a and b.", "The first three moduli are a polycrystal's, as Hill's means of Reuss's and Voigt's bounds, and they give the sound speeds and the Debye temperature. The hydrostatic bulk modulus is a single crystal's, in the limit of zero pressure. The minimum conductivity is Cahill's estimate of what vibrations alone would carry in the same solid fully disordered, at high temperature, and isn't the crystal's.", "An elastically stable crystal can still have unstable vibrations.", "The values leave out spin–orbit coupling.", "The remaining notes are on the crystal's structure and ground state.", "r²SCAN puts Cu's and Ag's filled d levels too high, so such a compound's gap is typically 0.6 to 1.1 eV too narrow, and can close."], "caution": "Some of these results are doubtful; see the notes after them.", "values": {"bulk_modulus_GPa": 43.6, "shear_modulus_GPa": 25.6, "young_modulus_GPa": 64.2, "poisson_ratio": 0.25, "elastically_stable": true, "elastic_constants_GPa": {"C11": 37.2, "C12": 29.7, "C13": 32.4, "C22": 105, "C23": 23.8, "C33": 146, "C44": 28.9, "C55": 27.4, "C66": 24.3, "C15": 1.7, "C25": 6.9, "C35": 16.1, "C46": 8.1}, "density_g_per_cm3": 5.87, "hydrostatic_bulk_modulus_GPa": 36.0, "bulk_modulus_bounds_GPa": [36.0, 51.1], "shear_modulus_bounds_GPa": [21.5, 29.6], "universal_anisotropy_index": 2.3, "bulk_over_shear_modulus": 1.7, "young_moduli_along_x_y_z_GPa": [23.8, 79.7, 110], "linear_compressibilities_along_x_y_z_per_TPa": [23.5, 2.73, 1.52], "longitudinal_sound_speed_km_per_s": 3.64, "transverse_sound_speed_km_per_s": 2.09, "mean_sound_speed_km_per_s": 2.32, "debye_temperature_K": 252, "minimum_lattice_thermal_conductivity_W_per_m_K": 0.58}, "structure": {"cell": {"a": 4.621, "b": 6.937, "c": 7.746, "beta": 96.67}, "sites": [["Cu", "2e", 0.4333, 0.25, 0.3497], ["Au", "2a", 0, 0, 0], ["Se", "2e", 0.6463, 0.25, 0.0762], ["S", "2e", 0.5919, 0.25, 0.6392], ["S", "4f", 0.1271, 0.5137, 0.3071]], "relaxed_in": "r²SCAN", "starting_structure": "a calculated one from the Open Quantum Materials Database"}, "ground_state": {"method": "r²SCAN", "program": "dft", "energy_above_hull_meV_per_atom": 47, "magnetic_order": "none"}, "notes_on_the_results": {"notes": ["The crystal is so anisotropic that its polycrystal's moduli are only a rough guide."]}, "run_times": {"this_property": ["r²SCAN relaxation in a fixed cell for the elastic constants, 9 runs (12 atoms, 224 k-points, 5 steps): 25 to 53 s each on 16 vCPUs (AMD EPYC), summing to 5.0 min."]}}